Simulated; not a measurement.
{"formula": "Zr2PtAl3", "space_group": "P6_3/mmc", "property": "magnetic ground state among collinear orders", "method": {"name": "r²SCAN", "program": "dft", "known_error": "On metals with no moment on V to Ni or in an f shell in our tests, it told rightly whether a magnet has a net moment or is an antiferromagnet in 4 of 7, gave moments to 7 of 18 that have no magnetic order, and made weak magnets' moments several times too large. Its competing phases and elements may have used any of our builds. Put on one zero, their energies agreed within 0.13 meV per atom in nine of ten, but about one magnetic run in fifty ended in another state."}, "notes": ["The moments are spins alone, and a site's is that within a sphere whose radius is about 0.4 of its atom's shortest bond.", "The values with spin–orbit coupling rest on a further run, with no atom moved and the spins started along c. All the others leave it out."], "caution": "Some of these results are doubtful; see the notes after them.", "values": {"magnetic_order": "antiferromagnetic", "kind_of_order_is_decided_in_this_method": true, "net_moment_μB_per_formula_unit": 0.0, "site_moments_μB": {"Zr": [0.3, -0.3]}, "with_spin_orbit": {"sizes_of_spin_moments_μB": {"Zr": 0.3}}, "without_it_on_the_same_k_points": {"sizes_of_spin_moments_μB": {"Zr": 0.3}}, "list_of_orders": [{"order": "the ground state's order (spins opposed in all of the Zr–Zr pairs at 3.05 Å, 1/3 at 3.28 Å and 2/3 at 5.20 Å)", "energy_meV_per_magnetic_atom": -2.4}, {"order": "parallel spins (0.4 μB on Zr)", "energy_meV_per_magnetic_atom": 0}, {"order": "spins opposed in none of the Zr–Zr pairs at 3.05 Å, 1/3 at 3.28 Å and 1/3 at 5.20 Å", "energy_meV_per_magnetic_atom": 2.2}, {"order": "spins opposed in 1/3 of the Zr–Zr pairs at 3.28 Å (0.3 μB on only half of the Zr)", "energy_meV_per_magnetic_atom": 8.5}]}, "structure": {"cell": {"a": 5.327, "c": 8.396}, "sites": [["Zr", "4f", "1/3", "2/3", 0.0676], ["Pt", "2a", 0, 0, 0], ["Al", "6h", 0.831, 0.662, 0.25]], "relaxed_in": "r²SCAN", "starting_structure": "a calculated one from the Alexandria database"}, "ground_state": {"method": "r²SCAN", "program": "dft", "energy_above_hull_meV_per_atom": 0}, "notes_on_the_results": {"notes": ["By their coarse meshes of k-points, the list's energies can be several meV off.", "Spins are opposed in all of the Zr–Zr pairs at 3.06 Å and in 1/3 at 3.28 Å. DFT often gives a metal weak moments that the real one lacks, so this one's may not be real.", "This is the lowest state found from 11 collinear starts. The list's distances and energies, per Zr, are from rougher runs with fewer k-points, on the structure relaxed from parallel spins. With the two compared states relaxed and with the full k-points, this state lies 4.1 meV per Zr below parallel spins. The list leaves out further states, from +9.8 up.", "In its magnetic order, a distortion shifts atoms by up to 0.01 Å, which is averaged out in the structure that is given."]}}